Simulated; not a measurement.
{"formula": "MgZr3Cu4", "space_group": "I4/mmm", "property": "magnetic moments under pressure", "method": {"name": "r²SCAN, from cells of slightly less and more volume with the shape and atoms relaxed, at 0 K", "program": "dft", "known_error": "In our tests of r²SCAN on three strongly magnetic metals, the net moment's fall with pressure was within 12% of the measured one in two of them, but three times too small in YFe₂, and in 29 crystals whose d ln m/d ln V was 1 or more, another meta-GGA found no magnetic order in half, and typically differed by a factor of two in the rest."}, "notes": ["The remaining notes are on the crystal's structure and ground state.", "r²SCAN can give a metal moments that are too large, or that the real one lacks, and can choose the wrong order."], "structure": {"cell": {"a": 4.51, "c": 13.133}, "sites": [["Mg", "2a", 0, 0, 0], ["Zr", "2b", 0, 0, 0.5], ["Zr", "4e", 0, 0, 0.2401], ["Cu", "8g", 0, 0.5, 0.1178]], "relaxed_in": "r²SCAN", "starting_structure": "a calculated one from the Alexandria database"}, "values": {"log_moment_slope_with_log_volume": 0.94, "hydrostatic_bulk_modulus_GPa": 115}, "ground_state": {"method": "r²SCAN", "program": "dft", "energy_above_hull_meV_per_atom": 45, "magnetic_order": "ferromagnetic"}, "notes_on_the_results": {"notes": ["With 2% less and more volume (steps of 0.02 in ln V), and the shape and atoms relaxed, in the same magnetic order, the pressure changes by +2.40 and −2.21 GPa, which is a bulk modulus of 115 GPa. Each 1% of volume changes a by 0.36% and c by 0.28%.", "The integral of the spin density's size, which is 0.19 μB per atom, changes by −1.85% when squeezed and by +1.91% when stretched, so d ln m/d ln V is 0.94. The net moment changes by −0.028 and +0.029 μB per formula unit."]}, "run_times": {"this_property": ["r²SCAN relaxation in a fixed cell, 5 runs (8 atoms, 800 k-points, spin-polarised): from 15 s (1 step) to 49 s (4 steps) on 16 vCPUs, summing to 2.2 min."]}}